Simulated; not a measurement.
{"formula": "Cs2Rb3ReO6", "space_group": "C2/m", "property": "electric field gradients and quadrupole couplings", "method": {"name": "r²SCAN", "program": "dft", "known_error": "In our tests on 74 crystals, 83 quadrupole couplings of various elements lay typically 10% from the measured ones, and within 25% four times in five, though small ones can be far off."}, "notes": ["The gradients are for atoms at rest. Vzz is the tensor's principal value of largest size. A coupling is the size of eQVzz/h, for the isotope's tabulated quadrupole moment Q (Stone, IAEA, INDC(NDS)-0833, 2021). A site's number counts its element's sites in the structure's order. The gradients are calculated with harder PAW data than usual, which can change the gradients at elements other than Re by about a tenth.", "Spin–orbit coupling is left out, which can move the gradients at and beside Re. In our tests it moved some heavy elements' by next to nothing, and Bi's in Bi₂Se₃ by over half.", "The remaining notes are on the crystal's structure and ground state.", "The gap in r²SCAN is typically 20 to 30% too narrow, by our tests."], "structure": {"cell": {"a": 6.651, "b": 11.599, "c": 6.648, "beta": 111.13}, "sites": [["Cs", "4g", 0, 0.3297, 0], ["Rb", "2a", 0, 0, 0], ["Rb", "4h", 0, 0.1666, 0.5], ["Re", "2d", 0, 0.5, 0.5], ["O", "4i", 0.3296, 0, 0.6767], ["O", "8j", 0.1802, 0.3846, 0.6776]], "relaxed_in": "r²SCAN", "starting_structure": "a calculated one from the Open Quantum Materials Database"}, "values": {"sites": {"Cs": {"Vzz_1e21_V_per_m2": -16.3, "asymmetry": 0.59, "isotope": "133Cs", "quadrupole_coupling_size_MHz": 1.35, "highest_NQR_line_MHz": 0.279}, "Rb1": {"Vzz_1e21_V_per_m2": -17.0, "asymmetry": 0.46, "isotope": "87Rb", "quadrupole_coupling_size_MHz": 54.9, "highest_NQR_line_MHz": 28.4}, "Rb2": {"Vzz_1e21_V_per_m2": 10.5, "asymmetry": 0.03, "isotope": "87Rb", "quadrupole_coupling_size_MHz": 34.0, "highest_NQR_line_MHz": 17.0}, "Re": {"Vzz_1e21_V_per_m2": 2.3, "asymmetry": 0.43, "Vzz_axis": "towards a neighbouring O", "isotope": "187Re", "quadrupole_coupling_size_MHz": 108, "highest_NQR_line_MHz": 31.2}, "O1": {"Vzz_1e21_V_per_m2": 2.75, "asymmetry": 0.04, "isotope": "17O", "quadrupole_coupling_size_MHz": 1.7, "highest_NQR_line_MHz": 0.51}, "O2": {"Vzz_1e21_V_per_m2": 2.33, "asymmetry": 0.16, "isotope": "17O", "quadrupole_coupling_size_MHz": 1.44, "highest_NQR_line_MHz": 0.43}}}, "ground_state": {"method": "r²SCAN", "program": "dft", "energy_above_hull_meV_per_atom": 0, "magnetic_order": "none"}, "notes_on_the_results": {"notes": ["By Löwdin's projections, Re's d orbitals hold 4.52 electrons, and dxy + dx²−y² − (dxz + dyz)/2 − dz² is 0.00, with z along the axis of Vzz. These counts move charge from anions to cations, so they compare only between sites with like neighbours, and to about 0.03 electron. A positive imbalance makes Vzz more positive, but uneven p orbitals, which aren't counted, often outweigh it."]}, "run_times": {"this_property": ["r²SCAN single point with electric field gradients (12 atoms, 180 k-points, 800 eV cutoff): 2.7 min on 4 vCPUs (Intel Xeon).", "r²SCAN single point (12 atoms, 180 k-points): 60 s on 4 vCPUs (Intel Xeon).", "Together these used 15 vCPU-minutes."]}}